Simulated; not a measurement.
{"material": "amorphous SiO₂/largely crystalline HfO₂ with an oxide layer of 75% Ca and 25% Na", "family": "dipole layers between amorphous silica and largely crystalline hafnia", "design": {"dopant": "Ca", "codopant": "Na", "share": 25}, "added_cations_1e14_per_cm2": {"Ca": 5.44, "Na": 1.81}, "method": "Learned potentials made this structure. NEP89 quenched the two films, and PET-MAD relaxed them, and then, with every mass set to 25 u, melted the middle of the stack at 5000 K, held it at 3200 K for 4.5 ps, cooled it to 1400 K in 9 ps and then to 100 K, and relaxed it. r²SCAN at 500 eV (PAW, Γ point, dipole correction) then relaxed it for up to 12 steps, towards 0.12 eV/Å. Atoms tagged 0 stayed where the potentials put them, and those tagged 2 moved as one body. The undoped stacks' and crystalline oxides' values were calculated beforehand in the DFT code, with the same PAW files. A threshold shift is the vacuum step of a blank, which is the same stack with a layer of HfO₂, less this stack's.", "check_against_measurements": "This method missed its check: for six elements, differences between mean shifts were 0.32 V off, where 0.25 was allowed and predicting no change gives 0.44. That supports a large change's direction, and not its size. The other quantities are unchecked. No measured shift was compared for Ca. No measured shift was compared for Na.", "limits": "There is no silicon channel, gate metal or fixed charge, and the layer was put at the interface by hand. The potentials have no explicit long-range electrostatics. PET-MAD's energies favour large dipoles more than r²SCAN's do, so it probably exaggerates differences between layers. The slab's free faces can set its gap. The melt's height is fixed by an assumed volume for each oxide, which the added thickness mostly repeats.", "note": "This is one small glass. Its step scatters from glass to glass by 0.6 to 1.2 V, depending on the layer, so only the mean of many is a prediction. A state's shares are as the DFT code divides it among the atoms, and another division would give other shares.", "zero_of_the_shifts": "The blank only adds HfO₂ to HfO₂, which should shift nothing, yet its vacuum step lies 0.26 ± 0.05 V from that of the stack with no layer, for an unknown cause. So the zero of these shifts is unsure by about that much, and those from the blank were mostly more negative than the measured ones.", "threshold_shift_of_all_cells_V": {"mean": -1.138, "standard_error": 0.086, "cells": 128, "mean_from_the_stack_with_no_layer": -0.874}, "r2SCAN": {"vacuum_step_hafnia_less_silica_eV": -0.849, "slab_gap_eV": 3.259, "highest_filled_state_shares": {"O": 0.92, "Si": 0.0, "Hf": 0.01, "Ca": 0.07, "Na": 0.0}, "lowest_empty_state_shares": {"O": 0.42, "Si": 0.01, "Hf": 0.5, "Ca": 0.07, "Na": 0.0}, "threshold_shift_V": -0.676, "largest_force_left_eV_per_angstrom": 0.113, "dopants": {"Ca": {"effective_coordination_number": 4.99, "oxygen_bond_angstrom": 2.353, "share_of_its_oxygens_on_Si": 0.64, "share_of_its_oxygens_on_Hf": 0.56}, "Na": {"effective_coordination_number": 5.5, "oxygen_bond_angstrom": 2.416, "share_of_its_oxygens_on_Si": 0.67, "share_of_its_oxygens_on_Hf": 0.58}}, "Si_O_Si_bridges": 39, "oxygens_on_one_Si": 18, "O_O_bonds": 0}, "structure_from_the_learned_potentials": {"cell_angstrom": [10.5, 10.5, 28.0], "elements": "O Si Si O O O Si O O O O Si O Si Si O Si Si O O O Si Si O O O O O O O O O Si O O O Si Si O O O Si O O O O Si O Si O Si O O O O Si O O Si Si O O Si Si O O Si O Si O O O Hf O O Hf O O Hf O O O Hf Hf Hf O O Hf O O Hf O O Hf O O O Hf O O O O O O Hf Hf O O O O O O O O O O O Hf Hf O O O O O O Hf Hf O O Hf O O Hf Hf Hf O O O O Hf O Hf Hf Hf O Ca Ca O O Ca Na O Ca O O Ca Ca O Na", "tags": "110111100111101011111011101101111001010000000011000001100111110010010000122122112221122122111222111111122111211212221221112122122211222221111221111111111111111", "positions_angstrom": [[1.574, 2.598, 9.546], [1.85, 9.222, 9.242], [0.545, 3.571, 8.772], [0.407, 1.802, 12.972], [10.435, 4.348, 10.044], [9.301, 10.355, 13.61], [8.487, 9.709, 14.865], [4.433, 6.752, 5.185], [5.133, 9.379, 5.681], [8.342, 9.019, 10.214], [4.902, 5.546, 9.444], [7.062, 2.898, 10.941], [1.244, 9.745, 12.97], [8.955, 9.348, 6.822], [2.446, 8.615, 13.277], [5.259, 4.156, 5.241], [8.297, 7.466, 10.839], [10.084, 2.721, 18.178], [3.818, 9.375, 12.674], [4.174, 1.981, 9.234], [4.526, 1.0, 14.812], [8.358, 6.497, 8.075], [3.779, 10.001, 11.221], [0.19, 7.214, 14.94], [2.944, 0.933, 11.224], [4.256, 7.725, 7.622], [8.926, 6.617, 9.568], [5.798, 3.104, 11.916], [6.817, 6.023, 7.999], [8.07, 8.189, 14.571], [2.106, 7.246, 12.556], [0.046, 1.479, 19.148], [5.467, 0.988, 9.303], [9.848, 2.943, 7.798], [9.446, 10.3, 8.036], [6.78, 7.166, 11.126], [4.066, 5.213, 5.619], [2.698, 1.507, 9.694], [5.896, 3.523, 7.651], [5.955, 1.586, 5.726], [10.474, 4.151, 5.508], [6.244, 3.152, 6.105], [1.408, 8.662, 7.859], [2.59, 8.597, 5.618], [10.284, 9.016, 5.896], [8.441, 7.936, 7.395], [5.643, 0.288, 15.654], [9.987, 0.4, 10.999], [6.064, 0.06, 6.339], [7.864, 3.404, 5.919], [1.165, 8.214, 6.326], [2.559, 4.74, 5.171], [1.379, 4.453, 7.675], [6.82, 1.678, 9.809], [2.142, 0.27, 8.83], [1.242, 4.994, 6.123], [0.971, 6.608, 6.154], [2.544, 6.568, 9.205], [0.01, 0.263, 12.601], [9.638, 9.875, 9.739], [5.176, 10.312, 10.433], [7.029, 4.245, 9.945], [9.262, 3.897, 6.583], [3.867, 6.323, 8.412], [3.072, 8.897, 10.243], [5.434, 0.229, 7.839], [4.122, 8.143, 6.024], [0.448, 8.906, 10.013], [6.134, 4.733, 8.713], [9.126, 5.378, 7.225], [7.634, 10.082, 6.182], [3.843, 5.244, 7.218], [0.244, 8.082, 16.749], [5.387, 7.81, 21.012], [5.386, 0.034, 20.818], [2.198, 10.059, 18.791], [8.886, 7.81, 21.01], [7.138, 5.324, 22.773], [8.715, 5.723, 18.613], [7.279, 1.286, 19.128], [8.889, 0.033, 20.819], [0.136, 2.883, 22.823], [8.886, 4.031, 22.4], [7.053, 2.892, 17.522], [3.585, 8.115, 16.646], [3.636, 5.324, 22.773], [8.884, 2.559, 21.01], [5.867, 5.17, 15.342], [3.636, 8.132, 22.825], [7.136, 2.882, 22.829], [8.954, 10.459, 18.459], [0.115, 9.319, 18.64], [9.239, 1.814, 17.061], [8.888, 9.28, 22.402], [0.137, 8.132, 22.825], [0.137, 0.075, 22.776], [1.712, 4.394, 12.117], [1.983, 5.378, 18.585], [3.892, 9.003, 18.627], [1.93, 6.858, 17.168], [5.218, 9.383, 16.415], [8.838, 3.682, 18.593], [7.284, 9.346, 18.431], [0.135, 5.325, 22.773], [1.887, 4.03, 22.4], [9.109, 6.508, 13.933], [0.805, 3.65, 17.696], [8.504, 2.899, 11.606], [7.136, 0.073, 22.776], [3.618, 6.444, 19.262], [5.008, 6.552, 16.696], [8.888, 5.284, 20.816], [3.525, 1.066, 18.952], [1.887, 0.033, 20.818], [5.387, 5.284, 20.817], [5.387, 2.559, 21.013], [2.949, 8.218, 14.778], [5.387, 4.031, 22.4], [7.136, 6.695, 21.3], [0.141, 6.225, 19.197], [5.809, 1.138, 17.1], [5.883, 3.278, 15.827], [1.887, 2.558, 21.01], [6.997, 6.523, 19.221], [3.637, 2.883, 22.826], [3.636, 1.444, 21.301], [5.578, 10.329, 18.671], [7.137, 8.132, 22.827], [1.886, 5.284, 20.817], [1.887, 9.28, 22.401], [7.176, 5.008, 17.167], [3.54, 4.438, 17.793], [0.136, 6.694, 21.299], [5.387, 9.28, 22.402], [0.135, 1.444, 21.3], [1.886, 7.81, 21.009], [3.636, 0.074, 22.777], [10.02, 4.601, 13.722], [2.414, 3.242, 15.023], [10.44, 3.561, 12.021], [9.353, 7.105, 12.026], [7.136, 1.444, 21.302], [3.636, 6.695, 21.299], [5.262, 5.389, 18.586], [7.289, 5.624, 14.074], [3.714, 2.51, 16.734], [5.706, 5.432, 12.021], [9.162, 6.996, 17.177], [4.496, 5.071, 13.922], [3.969, 2.709, 13.427], [5.879, 8.364, 9.388], [5.739, 3.488, 18.739], [1.122, 6.315, 10.799], [9.357, 9.706, 16.287], [7.153, 0.129, 15.07], [2.164, 5.472, 14.069], [0.38, 2.742, 15.156], [1.989, 9.523, 16.879], [7.08, 7.838, 16.783]]}, "structure_after_r2SCAN": {"cell_angstrom": [10.5, 10.5, 28.0], "elements": "O Si Si O O O Si O O O O Si O Si Si O Si Si O O O Si Si O O O O O O O O O Si O O O Si Si O O O Si O O O O Si O Si O Si O O O O Si O O Si Si O O Si Si O O Si O Si O O O Hf O O Hf O O Hf O O O Hf Hf Hf O O Hf O O Hf O O Hf O O O Hf O O O O O O Hf Hf O O O O O O O O O O O Hf Hf O O O O O O Hf Hf O O Hf O O Hf Hf Hf O O O O Hf O Hf Hf Hf O Ca Ca O O Ca Na O Ca O O Ca Ca O Na", "tags": "110111100111101011111011101101111001010000000011000001100111110010010000122122112221122122111222111111122111211212221221112122122211222221111221111111111111111", "positions_angstrom": [[1.623, 2.744, 9.608], [1.759, 9.354, 9.2], [0.545, 3.571, 8.772], [0.21, 1.982, 12.869], [10.284, 4.349, 9.961], [9.018, 10.568, 13.461], [8.012, 9.875, 14.535], [4.433, 6.752, 5.185], [5.133, 9.379, 5.681], [8.265, 9.088, 10.162], [4.878, 5.501, 9.419], [6.913, 2.941, 10.942], [1.032, 9.957, 12.866], [8.955, 9.348, 6.822], [2.142, 8.741, 13.11], [5.259, 4.156, 5.241], [8.159, 7.535, 10.772], [9.516, 2.914, 17.741], [3.611, 9.38, 12.584], [4.126, 1.973, 9.124], [3.973, 1.108, 14.421], [8.358, 6.497, 8.075], [3.722, 10.07, 11.174], [-0.175, 7.75, 14.639], [2.897, 1.005, 11.16], [4.256, 7.725, 7.622], [8.925, 6.674, 9.563], [5.545, 3.174, 11.74], [6.817, 6.023, 7.999], [7.588, 8.382, 14.16], [1.749, 7.434, 12.317], [-0.466, 1.683, 18.675], [5.436, 1.022, 9.291], [9.848, 2.943, 7.798], [9.446, 10.3, 8.036], [6.618, 7.248, 10.874], [4.066, 5.213, 5.619], [2.654, 1.567, 9.638], [5.896, 3.523, 7.651], [5.955, 1.586, 5.726], [10.474, 4.151, 5.508], [6.244, 3.152, 6.105], [1.408, 8.662, 7.859], [2.59, 8.597, 5.618], [10.284, 9.016, 5.896], [8.441, 7.936, 7.395], [5.116, 0.397, 15.227], [9.844, 0.55, 10.891], [6.064, 0.06, 6.339], [7.864, 3.404, 5.919], [1.165, 8.214, 6.326], [2.559, 4.74, 5.171], [1.379, 4.453, 7.675], [6.778, 1.732, 9.776], [1.942, 0.411, 8.774], [1.242, 4.994, 6.123], [0.971, 6.608, 6.154], [2.557, 6.565, 9.22], [-0.214, 0.449, 12.51], [9.56, 9.945, 9.713], [5.155, 10.387, 10.461], [7.04, 4.276, 9.94], [9.262, 3.897, 6.583], [3.867, 6.323, 8.412], [3.056, 9.048, 10.088], [5.434, 0.229, 7.839], [4.122, 8.143, 6.024], [0.388, 9.008, 10.001], [6.134, 4.733, 8.713], [9.126, 5.378, 7.225], [7.634, 10.082, 6.182], [3.843, 5.244, 7.218], [-0.258, 8.139, 16.556], [4.835, 8.073, 20.518], [4.834, 0.296, 20.325], [1.628, 10.348, 18.333], [8.335, 8.072, 20.517], [6.587, 5.587, 22.279], [8.157, 5.88, 18.075], [6.754, 1.485, 18.656], [8.337, 0.296, 20.325], [-0.416, 3.146, 22.329], [8.335, 4.294, 21.906], [6.553, 3.024, 17.041], [3.098, 8.17, 16.462], [3.084, 5.587, 22.28], [8.333, 2.822, 20.517], [5.445, 5.317, 14.941], [3.084, 8.395, 22.332], [6.584, 3.145, 22.335], [8.391, 10.626, 18.041], [-0.441, 9.531, 18.289], [8.701, 2.03, 16.605], [8.336, 9.543, 21.908], [-0.415, 8.395, 22.331], [-0.414, 0.338, 22.282], [1.498, 4.497, 12.033], [1.44, 5.525, 18.145], [3.324, 9.284, 18.305], [1.419, 6.853, 16.643], [4.698, 9.533, 16.101], [8.292, 3.865, 18.194], [6.742, 9.493, 18.098], [-0.416, 5.588, 22.28], [1.336, 4.293, 21.906], [8.766, 6.688, 13.957], [0.218, 3.883, 17.29], [8.296, 2.93, 11.718], [6.585, 0.336, 22.282], [3.078, 6.729, 18.72], [4.532, 6.655, 16.325], [8.337, 5.547, 20.322], [2.956, 1.347, 18.459], [1.336, 0.296, 20.325], [4.836, 5.547, 20.324], [4.836, 2.822, 20.519], [2.629, 8.23, 14.571], [4.836, 4.294, 21.906], [6.584, 6.958, 20.806], [-0.434, 6.638, 18.578], [5.334, 1.282, 16.645], [5.431, 3.407, 15.351], [1.336, 2.821, 20.517], [6.489, 6.733, 18.717], [3.085, 3.146, 22.332], [3.085, 1.707, 20.808], [5.056, 10.499, 18.213], [6.586, 8.395, 22.334], [1.334, 5.547, 20.323], [1.335, 9.543, 21.907], [6.646, 5.127, 16.772], [2.989, 4.549, 17.529], [-0.416, 6.957, 20.805], [4.836, 9.543, 21.908], [-0.416, 1.707, 20.807], [1.334, 8.073, 20.515], [3.085, 0.337, 22.283], [9.787, 4.826, 13.663], [2.072, 3.521, 14.82], [10.201, 3.743, 11.964], [9.107, 7.156, 12.016], [6.584, 1.707, 20.808], [3.084, 6.958, 20.806], [4.741, 5.529, 18.155], [6.926, 5.755, 13.772], [3.346, 2.678, 16.4], [5.51, 5.546, 11.769], [8.632, 6.837, 16.355], [4.112, 5.265, 13.525], [3.454, 2.952, 13.085], [5.835, 8.529, 9.235], [5.198, 3.615, 18.23], [0.909, 6.403, 10.601], [8.708, 9.788, 16.053], [6.63, 0.256, 14.634], [1.868, 5.735, 13.909], [0.046, 3.026, 14.977], [1.427, 9.525, 16.533], [6.566, 8.054, 16.333]]}, "run_times": ["melt and quench of 2 cells with the learned potential PET-MAD, 64 runs (159 atoms): 2,047 to 5,089 s each on 4 vCPUs (AMD EPYC, Intel Xeon).", "r²SCAN relaxation, 128 runs (159 atoms): 94 to 1,174 s each on 16 vCPUs (AMD EPYC, Intel Xeon).", "HSE06 single point, 4 runs (159 atoms): 416 to 817 s each on 16 vCPUs (AMD EPYC, Intel Xeon)."]}